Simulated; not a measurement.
{"formula": "BiTeI", "space_group": "P2_1/m", "property": "point defect", "of": {"defect": "O on I's site"}, "method": {"name": "r²SCAN+rVV10 supercell at one k-point, searched from several starting structures in PBEsol, corrected for its size, and set against HSE06's band edges", "program": "VASP 6.6.1, with our DFT code for the band edges and the permittivity, and pydefect 0.10.1 for the correction", "known_error": "Twenty-four acceptors' levels were 0.26 eV from measured ones on average, and mostly too deep; formation energies were 0.5 eV off for Schottky and Frenkel pairs, nearly all in halides, and a like calculation of neutral oxygen vacancies was 0.8 eV off."}, "notes": ["Charges from +3 to −1 were calculated, in a supercell of 48 atoms whose images lie 13.5 Å apart. There, at one mean-value k-point, away from Γ, VASP relaxed 14 defect structures with PBEsol, and then, with r²SCAN+rVV10, the best at each charge that the defect held. A relaxation stops, often at its first step in the second functional, once it is predicted to gain under 4 meV more in the first or 8 meV in the second, and that gain is counted. One that runs out of steps may have up to 50 meV left. The size correction (after Kumagai and Oba) uses a static permittivity of 8 to 36 by axis.", "Only the nearest neighbours are listed, so longer bonds may be left out.", "The remaining notes are on the crystal's structure and ground state.", "Without spin–orbit coupling, the gap in r²SCAN+rVV10 of a compound of Pb, Bi or Po can be far wider than the real one, as it is in PbTe and Bi₂Te₃.", "With spin–orbit coupling a gap in r²SCAN+rVV10 is usually too narrow, so it needn't be nearer the real one than the gap without."], "caution": "Some of these results are doubtful; see the notes after them.", "values": {"stable_charges": null, "transition_levels": null, "formation_energy_with_fermi_level_at_valence_band_top_eV": null, "formation_energy_with_fermi_level_in_mid_gap_eV": null}, "structure": {"cell": {"a": 6.97, "b": 4.36, "c": 7.677, "beta": 90.81}, "sites": [["Bi", "2e", 0.0129, 0.25, 0.2288], ["Te", "2e", 0.7359, 0.25, 0.9208], ["I", "2e", 0.273, 0.25, 0.5887]], "relaxed_in": "r²SCAN+rVV10", "starting_structure": "a calculated one from the Alexandria database"}, "ground_state": {"method": "r²SCAN+rVV10", "program": "our DFT code", "energy_above_hull_meV_per_atom": 10, "magnetic_order": "none"}, "notes_on_the_results": {"notes": ["The band edges are HSE06's, by our DFT code, 1.7 eV apart. Aligned by the mean electrostatic potential, HSE06's valence-band top lies 0.19 eV below r²SCAN+rVV10's, and its conduction-band bottom 0.08 eV above r²SCAN+rVV10's, whose gap is 1.46 eV with the supercell's settings. These values leave out spin–orbit coupling, which narrows the ground state's gap by 1.02 eV. Unless it is said below, a deep level stays put while those edges move, so its depth changes by that edge's shift.", "The defect's levels aren't settled, since at a charge of +3 the whole cell rearranged. Started from the same rearrangement, the perfect supercell gains nothing that matters in PBEsol, so the rearrangement is the defect's own, and reaches too far for this cell.", "The study goes on without counting those runs of the defect, so none of the numbers below is settled. That leaves no calculated state at a charge of +3, though one there may be stable. It may lie far lower, so any formation energy below may be far too high, and any charge beyond those that were calculated is a guess. As the Fermi level rises through the gap, the defect's charge goes from 0 to −1. (0/−1) is shallow: no deeper state of its hole was found, and a hydrogen-like model with a calculated band mass of 0.82 free-electron masses binds it by roughly 0.024 eV.", "At a charge of −1, it has 3 Bi at 2.32 Å, where I had 3 Bi at 3.28 Å, and lies 1.3 Å off the site.", "Formation energy, not settled: 1.51 eV with the Fermi level in mid-gap (2.35 eV at the valence-band top and 0.65 eV at the conduction-band bottom), with chemical potentials, counted from the elements at 0 K, of −2.51 eV for O and −0.74 eV for I, in equilibrium with solid Bi₂Te₃ from the Materials Project, solid Bi₄Te₃ from the Materials Project and solid BiOI from the Materials Project. By these energies the crystal can't form from I₂ at 1000 K and 1 bar (−1.06 eV for I), so the growth that needs the least of that gas is taken, whether or not it is the best.", "At a charge of +3 at least one starting structure didn't settle, or rearranged the whole cell, and is left out.", "The remaining notes are on the crystal's structure and ground state.", "The crystal lies 10 meV per atom above another structure of this formula, one from the Materials Project in space group P3m1."]}, "run_times": {"this_property": ["Our DFT code, r²SCAN single point, 2 runs (6 atoms): 10 s (48 k-points) and 14 s (168 k-points) on 4 vCPUs (Intel Xeon).", "Our DFT code, r²SCAN single point with band energies, 4 runs (6 atoms): from 11 s (105 k-points, bands at 4 k-points) to 26 s (48 k-points, bands at 95 k-points) on 4 vCPUs (Intel Xeon), summing to 65 s.", "Our DFT code, HSE06 single point with band energies (6 atoms, 48 k-points, bands at 5 k-points): 60 s on 16 vCPUs (AMD EPYC).", "Our DFT code, r²SCAN DFPT Γ-point phonons, permittivity and Born charges with their ground state (6 atoms, 72 k-points, 270-point k-mesh for the density and further k-points of its own for the field's response): 55 s on 16 vCPUs (AMD EPYC).", "pydefect, finite-size charge corrections, 14 runs: 4 to 5 s each on 4 vCPUs (AMD EPYC), summing to 57 s.", "Its runs, timed or not, include those on the perfect crystal, and any on an element, but not those behind its hull of competing phases."]}}